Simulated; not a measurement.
{"material": "amorphous Co₈₁B₁₀P₉", "nominal_atomic_percent": {"B": 10.0, "Co": 81.0, "P": 9.0}, "how_its_cells_were_made": "The learned potential PET-OMat-S 1.0 cooled 4 melts of about 100 atoms (starting temperature 2500 to 2600 K) at 68 to 71 K/ps, with its pressure corrected to DFT's, to 45% of their starting temperature, and then to 300 K in a few ps. VASP, in r²SCAN at one k-point, with collinear spin from a ferromagnetic start, then relaxed each glass's atoms and volume at 0 K. So fast a quench leaves more disorder than a real glass has, and the composition may really crystallise or unmix.", "cell": "Number 1 of 4. One cell's values scatter about the glass's.", "atoms_in_the_cell": {"B": 10, "Co": 81, "P": 9}, "structure": {"method": "A learned potential's quench, relaxed in r²SCAN by VASP.", "cubic_cell_side_angstrom": 10.12, "positions_angstrom": {"B": [[10.08, 1.62, 2.24], [8.61, 0.8, 7.32], [7.86, 6.51, 3.26], [4.43, 6.85, 3.58], [7.2, 2.89, 1.87], [7.87, 3.83, 4.95], [9.51, 7.96, 6.09], [9.13, 2.89, 9.59], [7.45, 1.03, 4.39], [4.4, 5.29, 0.96]], "Co": [[4.06, 7.82, 0.48], [2.08, 3.83, 8.81], [5.0, 8.74, 2.92], [6.09, 2.8, 3.84], [8.5, 2.03, 5.81], [5.32, 0.7, 4.41], [0.94, 9.0, 5.27], [0.45, 1.27, 4.38], [8.48, 1.63, 0.89], [8.42, 5.87, 5.31], [4.13, 5.17, 7.64], [9.46, 6.69, 7.64], [1.95, 6.25, 7.54], [0.71, 0.17, 0.87], [2.98, 3.79, 1.66], [0.42, 0.56, 6.79], [6.16, 8.42, 8.49], [3.78, 7.8, 8.11], [7.71, 2.25, 8.37], [2.93, 0.29, 4.31], [8.56, 2.49, 3.39], [0.02, 2.73, 7.75], [2.58, 9.39, 9.47], [8.25, 4.16, 6.99], [0.88, 3.35, 2.96], [4.73, 8.69, 5.6], [7.43, 8.21, 2.34], [0.96, 8.55, 7.8], [3.82, 6.21, 5.46], [4.57, 4.79, 3.6], [2.24, 4.24, 6.2], [7.93, 6.99, 9.61], [7.25, 4.27, 10.11], [0.94, 6.91, 2.95], [8.92, 6.29, 1.45], [6.23, 6.9, 4.36], [9.64, 5.18, 3.44], [0.75, 6.42, 5.38], [1.73, 7.83, 0.98], [9.19, 7.87, 4.04], [1.08, 9.42, 3.02], [3.16, 6.29, 2.13], [1.05, 5.17, 1.22], [3.12, 9.61, 1.8], [2.98, 5.91, 9.76], [0.82, 2.61, 0.4], [8.8, 9.81, 5.47], [7.41, 7.86, 6.27], [6.18, 4.92, 5.73], [5.5, 6.08, 9.55], [4.45, 1.6, 2.3], [2.1, 1.93, 6.04], [2.83, 7.97, 3.91], [2.13, 5.06, 3.87], [7.88, 9.47, 0.29], [2.72, 9.88, 6.89], [9.53, 4.81, 9.31], [7.28, 4.68, 3.16], [6.9, 9.19, 4.33], [6.7, 0.19, 6.72], [6.1, 2.49, 6.17], [9.66, 0.71, 9.07], [5.93, 2.11, 0.13], [5.78, 6.3, 2.01], [2.08, 1.5, 2.32], [6.68, 0.8, 2.36], [5.46, 3.81, 1.7], [3.86, 2.63, 7.62], [4.5, 0.32, 8.52], [5.2, 9.95, 0.64], [10.12, 3.67, 5.2], [9.9, 8.31, 9.77], [8.58, 8.99, 7.92], [3.34, 1.71, 0.19], [7.11, 5.93, 7.81], [1.85, 1.32, 8.57], [6.01, 3.84, 8.12], [9.14, 3.87, 1.48], [4.32, 3.8, 9.7], [3.16, 2.8, 4.04], [8.86, 0.08, 2.99]], "P": [[2.55, 7.86, 6.14], [6.7, 0.44, 8.98], [6.24, 7.94, 0.59], [5.45, 6.91, 6.82], [9.58, 8.48, 1.78], [0.29, 4.81, 7.08], [4.31, 3.82, 5.67], [0.86, 6.48, 9.44], [4.51, 0.85, 6.38]]}}, "density": {"method": "The volume that VASP's r²SCAN gave after the learned potential's quench.", "known_error": "Against 31 measured amorphous metals it was 3% high on average, and its root-mean-square error in a change was 9%.", "g_per_cm3": 8.27}}